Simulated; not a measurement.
{"material": "amorphous SiO₂/largely crystalline HfO₂ with an oxide layer of 50% La and 50% Sm", "family": "dipole layers between amorphous silica and largely crystalline hafnia", "design": {"dopant": "La", "codopant": "Sm", "share": 50}, "added_cations_1e14_per_cm2": {"La": 3.63, "Sm": 3.63}, "method": "Learned potentials made this structure. NEP89 quenched the two films, and PET-MAD relaxed them, and then, with every mass set to 25 u, melted the middle of the stack at 5000 K, held it at 3200 K for 4.5 ps, cooled it to 1400 K in 9 ps and then to 100 K, and relaxed it. r²SCAN in our DFT code at 500 eV (PAW, Γ point, dipole correction) then relaxed it for up to 12 steps, towards 0.12 eV/Å. Atoms tagged 0 stayed where the potentials put them, and those tagged 2 moved as one body. The undoped stacks' and crystalline oxides' values were calculated beforehand in our DFT code, with the same PAW files. A threshold shift is the vacuum step of a blank, which is the same stack with a layer of HfO₂, less this stack's. The learned potential is poor for open 4f shells, so it melted Y in place of Sm, and only the DFT relaxation tells the two apart. There Sm is trivalent, with its 4f electrons held in the core, so their levels are left out of the gap.", "check_against_measurements": "This method missed its check: for six elements, differences between mean shifts were 0.32 V off, where 0.25 was allowed and predicting no change gives 0.44. That supports a large change's direction, and not its size. The other quantities are unchecked. No measured shift was compared for Sm.", "limits": "There is no silicon channel, gate metal or fixed charge, and the layer was put at the interface by hand. The potentials have no explicit long-range electrostatics. PET-MAD's energies favour large dipoles more than r²SCAN's do, so it probably exaggerates differences between layers. The slab's free faces can set its gap. The melt's height is fixed by an assumed volume for each oxide, which the added thickness mostly repeats.", "note": "This is one small glass. Its step scatters from glass to glass by 0.6 to 1.2 V, depending on the layer, so only the mean of many is a prediction. A state's shares are as our DFT code divides it among the atoms, and another division would give other shares.", "caution": "Some of these results are doubtful; see the notes after them.", "zero_of_the_shifts": "The blank only adds HfO₂ to HfO₂, which should shift nothing, yet its vacuum step lies 0.26 ± 0.05 V from that of the stack with no layer, for an unknown cause. So the zero of these shifts is unsure by about that much, and those from the blank were mostly more negative than the measured ones.", "threshold_shift_of_all_cells_V": {"mean": -0.546, "standard_error": 0.072, "cells": 128, "mean_from_the_stack_with_no_layer": -0.282}, "r2SCAN": {"vacuum_step_hafnia_less_silica_eV": -0.915, "slab_gap_eV": 4.183, "highest_filled_state_shares": {"O": 0.95, "Si": 0.0, "Hf": 0.03, "La": 0.02, "Sm": 0.0}, "lowest_empty_state_shares": {"O": 0.39, "Si": 0.0, "Hf": 0.61, "La": 0.0, "Sm": 0.0}, "threshold_shift_V": -0.98, "largest_force_left_eV_per_angstrom": 0.502, "dopants": {"La": {"effective_coordination_number": 5.31, "oxygen_bond_angstrom": 2.448, "share_of_its_oxygens_on_Si": 0.68, "share_of_its_oxygens_on_Hf": 0.41}, "Sm": {"effective_coordination_number": 5.49, "oxygen_bond_angstrom": 2.342, "share_of_its_oxygens_on_Si": 0.48, "share_of_its_oxygens_on_Hf": 0.57}}, "Si_O_Si_bridges": 40, "oxygens_on_one_Si": 16, "O_O_bonds": 0}, "structure_from_the_learned_potentials": {"cell_angstrom": [10.5, 10.5, 30.0], "elements": "O O O O Si Si O Si Si Si Si O O Si O O O O Si O O O Si O O O Si Si O Si Si Si Si O O O O Si O O O Si O Si O O O O Si O O O O O O Si Si O Si O O O O O Si O O O O Si O O Hf O O O O O O O O O O O O O O Hf O Hf O Hf O O Hf O O O O O Hf Hf O Hf O O O O O Hf O Hf Hf Hf O Hf O Hf O Hf O O O O O O Hf Hf Hf O Hf O O O Hf Hf Hf O O O O Hf Hf O O O O La O O Sm O O O Sm Sm La O La O Sm O O La", "tags": "11100110101111110100100100100100010101110111101110000011010011101010010111211112112221122211221212112121222222211222121212121112221211212112111211111111111111111111", "positions_angstrom": [[2.329, 3.35, 10.951], [7.746, 9.858, 16.749], [1.219, 5.535, 17.295], [1.158, 9.436, 7.518], [10.282, 9.322, 8.324], [8.335, 6.905, 11.54], [0.546, 6.898, 13.561], [3.871, 9.848, 6.832], [1.774, 4.227, 16.43], [7.702, 5.45, 6.783], [3.714, 0.199, 9.752], [4.87, 6.34, 11.438], [1.539, 5.714, 11.336], [8.76, 9.209, 15.67], [1.583, 8.353, 11.674], [9.862, 6.94, 11.078], [6.388, 6.367, 6.584], [9.666, 3.723, 12.913], [8.786, 3.986, 9.176], [4.925, 8.612, 6.662], [10.364, 4.263, 9.664], [4.45, 1.598, 9.153], [5.206, 7.167, 7.345], [10.167, 10.147, 12.19], [5.641, 7.363, 8.91], [8.546, 9.056, 5.744], [4.699, 4.62, 15.362], [4.771, 2.083, 7.64], [7.656, 3.997, 6.049], [1.418, 4.477, 10.252], [1.164, 9.407, 5.906], [3.706, 4.853, 8.24], [9.131, 0.048, 6.147], [4.975, 4.888, 9.394], [3.899, 6.18, 7.305], [8.059, 3.759, 10.635], [9.299, 10.493, 7.777], [8.205, 4.025, 12.261], [4.855, 3.007, 15.295], [2.627, 4.222, 19.232], [9.624, 7.906, 7.863], [9.761, 3.691, 14.583], [2.053, 2.758, 17.135], [8.582, 9.819, 12.613], [4.949, 10.097, 10.596], [0.422, 7.996, 5.498], [2.27, 0.154, 10.642], [7.273, 6.525, 10.421], [5.691, 6.28, 10.08], [3.931, 3.467, 7.408], [6.352, 2.299, 7.508], [4.395, 0.877, 6.597], [0.125, 0.099, 5.44], [2.744, 9.601, 5.647], [4.779, 5.249, 13.86], [0.945, 9.752, 11.136], [9.46, 7.758, 6.228], [8.774, 4.744, 15.261], [7.792, 2.586, 6.854], [8.871, 6.288, 6.008], [8.064, 5.687, 12.603], [6.955, 3.407, 13.021], [8.093, 8.277, 12.344], [8.246, 1.367, 5.865], [5.655, 0.084, 11.999], [8.867, 2.793, 8.066], [9.281, 2.178, 14.942], [2.251, 5.004, 8.939], [7.91, 5.144, 8.389], [0.737, 6.945, 11.99], [3.472, 9.816, 8.42], [0.006, 9.477, 9.866], [1.632, 2.405, 19.346], [8.714, 9.42, 20.846], [1.409, 9.421, 24.557], [5.609, 2.412, 20.67], [0.793, 3.954, 15.149], [0.19, 5.73, 20.278], [5.605, 8.23, 17.839], [6.652, 5.923, 24.56], [3.086, 9.466, 20.787], [3.097, 2.383, 20.911], [1.724, 7.671, 22.74], [9.467, 9.426, 24.507], [9.463, 5.93, 24.514], [10.303, 3.135, 18.641], [3.096, 0.887, 18.902], [5.504, 0.674, 24.128], [4.254, 4.181, 22.547], [8.096, 5.927, 23.038], [5.703, 9.321, 20.401], [4.468, 7.667, 20.448], [4.254, 0.674, 22.542], [6.979, 4.176, 22.744], [4.531, 8.846, 16.169], [6.978, 0.675, 22.744], [3.064, 6.01, 20.943], [4.21, 5.933, 24.505], [8.314, 5.9, 20.965], [5.185, 3.558, 18.49], [5.508, 4.175, 24.131], [4.524, 0.687, 20.426], [6.978, 7.675, 22.746], [4.357, 4.093, 20.352], [1.727, 0.674, 22.74], [9.506, 0.675, 22.554], [9.466, 2.425, 24.508], [6.653, 9.425, 24.56], [1.724, 4.177, 22.734], [2.842, 9.423, 23.024], [4.211, 9.426, 24.497], [9.578, 0.826, 20.508], [2.046, 9.459, 18.917], [0.261, 0.673, 24.135], [9.505, 4.177, 22.555], [5.503, 7.674, 24.132], [8.263, 2.406, 20.857], [0.262, 4.174, 24.135], [4.981, 0.225, 15.863], [0.259, 7.672, 24.138], [8.267, 0.721, 18.967], [1.408, 5.92, 24.558], [8.044, 7.676, 18.872], [1.408, 2.427, 24.551], [5.665, 0.703, 18.672], [0.562, 0.443, 19.127], [6.93, 2.452, 18.97], [2.844, 5.925, 23.026], [8.094, 9.425, 23.036], [4.211, 2.426, 24.496], [9.444, 4.096, 20.348], [6.652, 2.425, 24.555], [3.158, 7.598, 18.933], [5.11, 1.556, 12.379], [8.096, 2.425, 23.034], [9.397, 7.501, 20.373], [2.843, 2.426, 23.022], [0.357, 2.452, 20.92], [7.901, 4.249, 18.972], [9.506, 7.672, 22.554], [2.63, 9.327, 17.077], [1.808, 6.102, 19.223], [7.001, 9.47, 18.687], [4.253, 7.673, 22.544], [5.75, 7.762, 14.964], [8.4, 10.0, 14.231], [10.266, 9.666, 16.087], [1.002, 7.613, 15.678], [8.777, 7.616, 15.523], [3.195, 4.872, 15.945], [4.382, 7.536, 13.26], [7.248, 2.208, 16.971], [5.892, 5.309, 16.253], [5.262, 9.468, 13.044], [6.672, 5.899, 18.259], [4.28, 1.836, 17.135], [9.634, 1.415, 17.043], [3.093, 8.01, 14.901], [4.442, 3.68, 11.915], [5.428, 5.935, 20.01], [7.326, 6.218, 14.725], [0.594, 8.015, 19.229], [7.367, 0.225, 11.974], [6.778, 1.651, 14.732]]}, "structure_after_r2SCAN": {"cell_angstrom": [10.5, 10.5, 30.0], "elements": "O O O O Si Si O Si Si Si Si O O Si O O O O Si O O O Si O O O Si Si O Si Si Si Si O O O O Si O O O Si O Si O O O O Si O O O O O O Si Si O Si O O O O O Si O O O O Si O O Hf O O O O O O O O O O O O O O Hf O Hf O Hf O O Hf O O O O O Hf Hf O Hf O O O O O Hf O Hf Hf Hf O Hf O Hf O Hf O O O O O O Hf Hf Hf O Hf O O O Hf Hf Hf O O O O Hf Hf O O O O La O O Sm O O O Sm Sm La O La O Sm O O La", "tags": "11100110101111110100100100100100010101110111101110000011010011101010010111211112112221122211221212112121222222211222121212121112221211212112111211111111111111111111", "positions_angstrom": [[2.189, 3.228, 10.851], [7.281, 9.563, 16.547], [0.745, 5.132, 17.347], [1.158, 9.436, 7.518], [10.282, 9.322, 8.324], [8.429, 6.885, 11.415], [0.287, 6.851, 13.381], [3.871, 9.848, 6.832], [1.254, 3.814, 16.492], [7.702, 5.45, 6.783], [3.725, 0.197, 9.746], [4.953, 6.37, 11.495], [1.57, 5.66, 11.323], [8.362, 8.925, 15.503], [1.611, 8.31, 11.634], [9.925, 6.961, 10.836], [6.388, 6.367, 6.584], [9.246, 3.358, 13.036], [8.786, 3.986, 9.176], [4.925, 8.612, 6.662], [10.335, 4.302, 9.643], [4.45, 1.598, 9.153], [5.206, 7.167, 7.345], [10.211, 10.131, 12.206], [5.641, 7.363, 8.91], [8.546, 9.056, 5.744], [4.141, 4.299, 15.223], [4.771, 2.083, 7.64], [7.656, 3.997, 6.049], [1.385, 4.441, 10.21], [1.164, 9.407, 5.906], [3.706, 4.853, 8.24], [9.131, 0.048, 6.147], [4.944, 4.914, 9.409], [3.899, 6.18, 7.305], [8.035, 3.687, 10.596], [9.299, 10.493, 7.777], [8.043, 4.052, 12.198], [4.388, 2.695, 15.052], [2.147, 3.754, 19.262], [9.624, 7.906, 7.863], [9.197, 3.422, 14.697], [1.504, 2.333, 17.173], [8.594, 9.799, 12.518], [4.94, 10.016, 10.583], [0.422, 7.996, 5.498], [2.312, 0.122, 10.679], [7.289, 6.445, 10.391], [5.705, 6.277, 10.089], [3.931, 3.467, 7.408], [6.352, 2.299, 7.508], [4.395, 0.877, 6.597], [0.125, 0.099, 5.44], [2.744, 9.601, 5.647], [4.119, 5.068, 13.795], [0.96, 9.744, 11.14], [9.46, 7.758, 6.228], [8.326, 4.599, 15.308], [7.792, 2.586, 6.854], [8.871, 6.288, 6.008], [8.33, 5.68, 12.497], [6.586, 3.915, 12.876], [8.143, 8.294, 12.111], [8.246, 1.367, 5.865], [5.774, 0.143, 11.863], [8.867, 2.793, 8.066], [8.597, 1.975, 15.12], [2.251, 5.004, 8.939], [7.91, 5.144, 8.389], [0.703, 6.904, 11.862], [3.472, 9.816, 8.42], [0.035, 9.51, 9.86], [1.16, 1.92, 19.394], [8.238, 8.958, 20.898], [0.919, 8.937, 24.588], [5.094, 1.953, 20.683], [0.247, 3.556, 15.242], [-0.322, 5.253, 20.278], [5.147, 7.815, 17.71], [6.161, 5.439, 24.59], [2.6, 9.005, 20.824], [2.603, 1.9, 20.94], [1.233, 7.187, 22.771], [8.976, 8.942, 24.538], [8.973, 5.446, 24.545], [9.829, 2.661, 18.679], [2.614, 0.409, 18.897], [5.014, 0.189, 24.159], [3.764, 3.696, 22.578], [7.606, 5.442, 23.068], [5.227, 8.826, 20.333], [3.998, 7.202, 20.503], [3.763, 0.189, 22.572], [6.489, 3.691, 22.775], [3.985, 8.467, 16.121], [6.488, 0.19, 22.774], [2.566, 5.52, 20.981], [3.719, 5.449, 24.536], [7.807, 5.428, 20.976], [4.757, 3.271, 18.577], [5.018, 3.691, 24.162], [4.02, 0.21, 20.44], [6.488, 7.191, 22.777], [3.856, 3.68, 20.403], [1.237, 0.189, 22.77], [9.016, 0.19, 22.584], [8.975, 1.94, 24.539], [6.162, 8.941, 24.59], [1.234, 3.693, 22.765], [2.351, 8.938, 23.054], [3.72, 8.942, 24.527], [9.072, 0.337, 20.52], [1.562, 8.978, 18.953], [-0.229, 0.189, 24.165], [9.015, 3.693, 22.585], [5.013, 7.19, 24.163], [7.762, 1.907, 20.887], [-0.228, 3.69, 24.166], [4.387, -0.155, 15.849], [-0.231, 7.188, 24.169], [7.798, 0.274, 18.914], [0.918, 5.435, 24.589], [7.569, 7.291, 18.854], [0.918, 1.942, 24.582], [5.171, 0.247, 18.718], [0.082, -0.034, 19.163], [6.422, 1.988, 19.038], [2.354, 5.44, 23.057], [7.604, 8.941, 23.066], [3.721, 1.941, 24.526], [8.965, 3.613, 20.373], [6.162, 1.94, 24.586], [2.699, 7.13, 18.99], [5.239, 1.618, 12.173], [7.606, 1.94, 23.065], [8.876, 7.036, 20.385], [2.353, 1.942, 23.052], [-0.141, 1.963, 20.95], [7.466, 3.726, 18.974], [9.016, 7.187, 22.584], [2.1, 8.729, 17.106], [1.317, 5.651, 19.271], [6.482, 9.028, 18.565], [3.763, 7.189, 22.574], [5.242, 7.604, 14.79], [8.255, 9.88, 14.117], [9.839, 9.288, 16.106], [0.568, 7.264, 15.582], [8.316, 7.375, 15.19], [2.69, 4.401, 15.977], [4.017, 7.836, 12.976], [6.404, 1.801, 17.006], [5.329, 4.989, 16.108], [5.386, 9.691, 13.093], [6.175, 5.385, 18.191], [3.848, 1.597, 17.117], [9.222, 0.993, 17.06], [2.618, 7.889, 14.702], [4.259, 3.692, 11.911], [4.951, 5.503, 20.073], [6.742, 5.874, 14.404], [0.124, 7.558, 19.334], [7.455, 0.226, 11.776], [6.242, 1.135, 14.795]]}, "notes_on_the_results": {"known_limit": "Where our DFT code holds a lanthanide's 4f shell in the core, it uses pslibrary's PAW files with an added f projector. That projector was set by agreement with VASP, so a repeat in VASP isn't wholly independent. "}, "run_times": ["melt and quench of 2 cells with the learned potential PET-MAD, 64 runs (164 atoms): 2,513 to 6,662 s each on 4 vCPUs (AMD EPYC, Intel Xeon).", "r²SCAN relaxation in our DFT code, 128 runs (164 atoms): 166 to 1,082 s each on 16 vCPUs (AMD EPYC, Intel Xeon).", "HSE06 single point in our DFT code, 4 runs (164 atoms): 564 to 1,004 s each on 16 vCPUs (AMD EPYC, Intel Xeon)."]}